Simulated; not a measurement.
{"formula": "Sc8Ge3Se4S", "space_group": "R-3m", "property": "plasma frequency and Fermi velocity", "method": {"name": "r²SCAN", "program": "The DFT code and BoltzTraP2 26.3.1", "known_error": "In our tests on 28 metals, its plasma frequencies missed the measured ones by 13% in the median and were mostly too high, most of all in the magnets Fe and FeSn, at 1.7 and 2.6 times the measured."}, "notes": ["BoltzTraP2 interpolated the bands from 189 irreducible k-points. The sums over the Fermi surface are at 300 K, without spin–orbit coupling. The plasma frequency is Drude's, unscreened. All electrons are taken to have one mean free path λ, which isn't calculated. Correlations that make electrons heavier are left out."], "values": {"plasma_frequency_eV": 3.57, "rms_fermi_velocity_1e5_m_per_s": 6.29, "resistivity_times_mean_free_path_1e-16_ohm_m2": 24.5, "lowest_plasma_frequency_eV": 3.46, "highest_plasma_frequency_eV": 3.62, "resistivity_times_mean_free_path_along_best_axis_1e-16_ohm_m2": 24.0, "resistivity_times_mean_free_path_along_worst_axis_1e-16_ohm_m2": 25.7}, "structure": {"cell": {"a": 7.706, "c": 19.062}, "sites": [["Sc", "6c", 0, 0, 0.2459], ["Sc", "18h", 0.1653, 0.8347, 0.0888], ["Ge", "9d", 0.5, 0, 0.5], ["Se", "3a", 0, 0, 0], ["Se", "9e", 0.5, 0, 0], ["S", "3b", 0, 0, 0.5]], "relaxed_in": "r²SCAN", "starting_structure": "a calculated one from the Alexandria database"}, "ground_state": {"method": "r²SCAN", "program": "dft", "energy_above_hull_meV_per_atom": 0, "magnetic_order": "none"}, "notes_on_the_results": {"notes": ["The plasma frequency is 3.62 eV in the ab plane and 3.46 along c, with a root mean square of 3.57. On their own k-mesh, these sums have 0.25 states per eV and atom at the Fermi level.", "The resistivity times λ is 24.0 × 10⁻¹⁶ Ω m² in the ab plane and 25.7 along c, with a harmonic mean of 24.5."]}, "run_times": {"this_property": ["r²SCAN single point with band energies, 5 runs (16 atoms, 5×5×5 k-mesh): from 9 s (bands at 32 k-points) to 32 s (bands at 320 k-points) on 16 vCPUs (AMD EPYC), summing to 1.7 min.", "BoltzTraP2, band interpolation and Boltzmann transport, 3 runs (16 atoms, 6 bands): from 3 s (85 irreducible k-points) to 7 s (189 irreducible k-points) on 4 vCPUs (AMD EPYC), summing to 15 s.", "Together these used 28 vCPU-minutes."]}}